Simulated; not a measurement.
{"series": "Competing phases: rutile TiO₂ with 1 Bi for Ti in 8 formula units, made neutral, in the lowest arrangement found, stress-free", "what_changes": "what makes it neutral", "about": "These values are gathered from the members' own records, and the series may have further members that aren't given here. A pair of members is compared in the methods that have both. The methods disagree on it if two put it in opposite orders, each by more than any stated margin, and it's otherwise too close to tell if one is within that margin. Signs are counted likewise. A percentage is null where the mean size is within the margin. Agreement between methods doesn't show that they're right.", "quantities": [{"quantity": "the anatase phase's energy over the rutile one's, in meV per formula unit", "methods_and_checks": ["DFT in VASP at 0 K, in small ordered cells, from structures that the learned potential PET-MAD proposed. Each functional has its own relaxations, but for HSE06, which is on the r²SCAN+rVV10 structures. Of the checks against measurements that bear on such cells, r²SCAN+rVV10 passed none and missed 1, as the members' records say. A doped cell is one arrangement in one shape of cell, either of which can decide the sign of a change. Every method here puts undoped anatase, brookite and α-PbO₂-type TiO₂ below rutile, though all three are measured to lie above it."], "members": [{"member": "1 F for O", "r²SCAN+rVV10": -39.8, "PBEsol": -76.2, "LDA": -71.5, "HSE06": -106.9}, {"member": "1 Ta for Ti", "note": "As the cell repeats, its added Bi and Ta atoms form endless rows of sites under 4.7 Å apart.", "r²SCAN+rVV10": -27.8, "PBEsol": -76.8, "LDA": -53.6, "HSE06": -120.3}, {"member": "1 interstitial H", "r²SCAN+rVV10": -6.1, "PBEsol": -47.5, "LDA": -35.1, "HSE06": -75.0}], "agreement": {"margin": 1.5, "all methods": {"on_each_member's_sign": {"agree": 3, "disagree": 0}, "on_each_pair's_order": {"agree": 2, "disagree": 1}}, "PBEsol against r²SCAN+rVV10": {"on_each_member's_sign": {"agree": 3, "disagree": 0}, "on_each_pair's_order": {"agree": 2, "disagree": 0, "too_close_to_tell": 1}, "mean_difference": -42.3, "mean_absolute_difference_as_percent_of_the_mean_size": 172.0, "mean_absolute_difference_in_changes_between_members_as_percent_of_their_mean_size": 37.4}, "LDA against r²SCAN+rVV10": {"on_each_member's_sign": {"agree": 3, "disagree": 0}, "on_each_pair's_order": {"agree": 3, "disagree": 0}, "mean_difference": -28.8, "mean_absolute_difference_as_percent_of_the_mean_size": 117.4, "mean_absolute_difference_in_changes_between_members_as_percent_of_their_mean_size": 17.5}, "HSE06 against r²SCAN+rVV10": {"on_each_member's_sign": {"agree": 3, "disagree": 0}, "on_each_pair's_order": {"agree": 2, "disagree": 1}, "mean_difference": -76.2, "mean_absolute_difference_as_percent_of_the_mean_size": 310.0, "mean_absolute_difference_in_changes_between_members_as_percent_of_their_mean_size": 75.4}}}, {"quantity": "the α-PbO₂-type phase's energy over the rutile one's, in meV per formula unit", "methods_and_checks": ["DFT in VASP at 0 K, in small ordered cells, from structures that the learned potential PET-MAD proposed. Each functional has its own relaxations, but for HSE06, which is on the r²SCAN+rVV10 structures. Of the checks against measurements that bear on such cells, r²SCAN+rVV10 passed none and missed 1, as the members' records say. A doped cell is one arrangement in one shape of cell, either of which can decide the sign of a change. Every method here puts undoped anatase, brookite and α-PbO₂-type TiO₂ below rutile, though all three are measured to lie above it."], "members": [{"member": "1 F for O", "note": "The α-PbO₂-type cell is partly rebuilt, since its framework has 1 bond that the ideal phase lacks.", "r²SCAN+rVV10": -38.1, "PBEsol": -10.8, "LDA": -40.8, "HSE06": 10.4}, {"member": "1 Ta for Ti", "note": "As the cell repeats, its added Bi and Ta atoms form endless rows of sites under 4.7 Å apart. The α-PbO₂-type cell ends in another form in r²SCAN+rVV10 than in PBEsol and the LDA, so their values are for different structures, in which some distances differ by about 0.7 Å or more, even at one volume. The α-PbO₂-type cell is partly rebuilt, since in r²SCAN+rVV10 its framework has 3 bonds that the ideal phase lacks. The α-PbO₂-type cell is partly rebuilt, since in PBEsol and the LDA its framework has 4 bonds that the ideal phase lacks.", "r²SCAN+rVV10": -95.3, "PBEsol": -74.3, "LDA": -119.8, "HSE06": -55.2}], "agreement": {"margin": 1.5, "all methods": {"on_each_member's_sign": {"agree": 1, "disagree": 1}, "on_each_pair's_order": {"agree": 1, "disagree": 0}}, "PBEsol against r²SCAN+rVV10": {"on_each_member's_sign": {"agree": 2, "disagree": 0}, "on_each_pair's_order": {"agree": 1, "disagree": 0}, "mean_difference": 24.1, "mean_absolute_difference_as_percent_of_the_mean_size": 36.2, "mean_absolute_difference_in_changes_between_members_as_percent_of_their_mean_size": 11.0}, "LDA against r²SCAN+rVV10": {"on_each_member's_sign": {"agree": 2, "disagree": 0}, "on_each_pair's_order": {"agree": 1, "disagree": 0}, "mean_difference": -13.6, "mean_absolute_difference_as_percent_of_the_mean_size": 20.4, "mean_absolute_difference_in_changes_between_members_as_percent_of_their_mean_size": 38.1}, "HSE06 against r²SCAN+rVV10": {"on_each_member's_sign": {"agree": 1, "disagree": 1}, "on_each_pair's_order": {"agree": 1, "disagree": 0}, "mean_difference": 44.3, "mean_absolute_difference_as_percent_of_the_mean_size": 66.4, "mean_absolute_difference_in_changes_between_members_as_percent_of_their_mean_size": 14.7}}}]}